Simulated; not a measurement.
{"formula": "Sr2Ag3InSb4", "space_group": "P-4m2", "property": "plasma frequency and Fermi velocity", "method": {"name": "r²SCAN+rVV10", "program": "The DFT code and BoltzTraP2 26.3.1", "known_error": "In our tests on 28 metals, its plasma frequencies missed the measured ones by 13% in the median and were mostly too high, most of all in the magnets Fe and FeSn, at 1.7 and 2.6 times the measured."}, "notes": ["BoltzTraP2 interpolated the bands from 1260 irreducible k-points. The sums over the Fermi surface are at 300 K, without spin–orbit coupling. The plasma frequency is Drude's, unscreened. All electrons are taken to have one mean free path λ, which isn't calculated. Correlations that make electrons heavier are left out."], "values": {"plasma_frequency_eV": 4.7, "rms_fermi_velocity_1e5_m_per_s": 11.1, "resistivity_times_mean_free_path_1e-16_ohm_m2": 25.5, "lowest_plasma_frequency_eV": 0.52, "highest_plasma_frequency_eV": 5.75, "resistivity_times_mean_free_path_along_best_axis_1e-16_ohm_m2": 17.1, "resistivity_times_mean_free_path_along_worst_axis_1e-16_ohm_m2": null}, "structure": {"cell": {"a": 4.897, "c": 11.38}, "sites": [["Sr", "2g", 0, 0.5, 0.2676], ["Ag", "1a", 0, 0, 0], ["Ag", "2g", 0, 0.5, 0.6264], ["In", "1b", 0.5, 0.5, 0], ["Sb", "1c", 0.5, 0.5, 0.5], ["Sb", "1d", 0, 0, 0.5], ["Sb", "2g", 0, 0.5, 0.8621]], "relaxed_in": "r²SCAN+rVV10", "starting_structure": "a calculated one from the Alexandria database"}, "ground_state": {"method": "r²SCAN+rVV10", "program": "dft", "energy_above_hull_meV_per_atom": 118, "magnetic_order": "none"}, "notes_on_the_results": {"notes": ["The plasma frequency is 5.75 eV in the ab plane and 0.52 along c, with a root mean square of 4.70. On their own k-mesh, these sums have 0.19 states per eV and atom at the Fermi level.", "The resistivity times λ is 17.1 × 10⁻¹⁶ Ω m² in the ab plane and 1300 along c, with a harmonic mean of 25.5. A product of over 999 isn't given as a value, since it is only rough, and the k-mesh's noise can make it far too low."]}, "run_times": {"this_property": ["r²SCAN+rVV10 single point with band energies, 9 runs (10 atoms, 192 k-points): from 9 s (bands at 40 k-points) to 2.0 min (bands at 1,260 k-points) on 16 vCPUs, summing to 9.0 min.", "BoltzTraP2, band interpolation and Boltzmann transport, 5 runs (10 atoms, 4 bands): from 5 s (40 irreducible k-points) to 13 s (1,260 irreducible k-points) on 4 vCPUs (AMD EPYC), summing to 37 s.", "Together these used 2.4 vCPU-hours."]}}